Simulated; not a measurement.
{"formula": "Ba2PtAu", "space_group": "P2_1/m", "property": "Bader charges", "method": {"name": "r²SCAN, with Bader's analysis of the density", "program": "our DFT code", "known_error": "In our tests on over 100 crystals, our DFT code's and VASP's mean charges of an element differed by 0.01 e in the median, and by about 0.3 e at most, in perchlorates, where our DFT code's match a calculation with all the electrons."}, "notes": ["A Bader charge is not an oxidation state: in a salt it's usually smaller, and in an alloy it also counts how the atoms share the space.", "Our own script averages the atoms' charges, and gives any maximum of the density on a bond between two like atoms of a non-metal or metalloid to those atoms.", "Electrons between the atoms, as in an electride, count as an atom's unless the density has a maximum there.", "The values leave out spin–orbit coupling."], "structure": {"cell": {"a": 6.413, "b": 4.749, "c": 8.84, "beta": 110.57}, "sites": [["Ba", "2e", 0.221, 0.25, 0.4376], ["Ba", "2e", 0.2314, 0.25, 0.9249], ["Pt", "2e", 0.6529, 0.25, 0.2876], ["Au", "2e", 0.6584, 0.25, 0.7884]], "relaxed_in": "r²SCAN", "starting_structure": "a calculated one from the Alexandria database"}, "values": {"mean_charges_e": {"Ba": 1.23, "Pt": -1.41, "Au": -1.05}, "mean_basin_volumes_Å3": {"Ba": 28.3, "Pt": 35.1, "Au": 34.2}}, "ground_state": {"method": "r²SCAN", "program": "our DFT code", "energy_above_hull_meV_per_atom": 6, "magnetic_order": "none"}, "run_times": {"this_property": ["Our DFT code, r²SCAN single point with Bader charges (8 atoms, 336 k-points): 17 s on 16 vCPUs (AMD EPYC)."]}}